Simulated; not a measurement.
{"step": "SiFI3* → SiFI2* + I*", "face": "HfSi(210)", "about": "Part of a network of reactions for the thermal atomic layer deposition of HfSi on itself. The slab was cut from the crystal at rev-vdW-DF2's lattice (a = 6.878, b = 3.778, c = 5.234 Å), and is 6.0 Å thick, with its lowest 42% of atoms held and Si outermost. In rev-vdW-DF2 it had the lowest surface energy of 39 endings of 9 low-index faces that aren't polar, each in its smallest cell, at chemical potentials midway between those of the film's equilibria with its two neighbouring solids. In rev-vdW-DF2's tests of this slab with Cl, CO and an adatom, a finer k-mesh than the energies' moved an energy of adsorption by up to 0.004 eV (0.2%), a wider cell (where the site was the same) by 0.009 eV (0.5%), and more held layers by 0.07 eV (4.1%), where the percentages are of those energies' mean size.", "method": "Plane-wave PAW DFT in our DFT code. rev-vdW-DF2 made the structures and vibrations, from starts that learned potentials proposed, and r²SCAN+rVV10, optB88-vdW and RPBE are single points on those structures. optB88-vdW is close kin to rev-vdW-DF2, so their agreement shows little, and RPBE has no dispersion, so it binds large fragments too weakly. A star marks what is adsorbed. Each fragment is alone in its cell on a clean face, where a film that grows is crowded and rough. Energies are electronic, with no zero-point energy unless they say so. The slab is Hf24Si24, with its lowest 20 atoms held, in a cell of 1.07 nm² by 22.5 Å, with a dipole correction. Its k-mesh is 2×2 shifted for structures and 3×3 for energies, which are extrapolated from a Gaussian smearing of 0.2 eV. Each energy had a search for lower electronic states. rev-vdW-DF2's also tested for a magnet, and the other methods have spin only where it found one. Wavenumbers are with the slab held still, so by the reduced mass the stretch of a bond to one of its atoms is too low, by up to about half where that atom is much the lighter. Reactants and products are each at their lowest found, and apart, from runs that aren't among those timed here. For a metal complex that any cycle doses, a whole silane, H2, O2, O3 and N2O, that is only among the forms in which it lands from the gas. Free molecules and solids were relaxed in rev-vdW-DF2 too, in cells and meshes of their own, and each method has one cutoff for them and the slab. Atoms count as bonded within 1.22 times the sum of their covalent radii plus 0.1 Å, and hollows of different stacking aren't told apart.", "search": "The learned potential PET-MAD began 18 scans and 40 guesses with the bonds half made, and refined the lowest, which it also tried at 24 other places. Another learned potential climbed from 32 copies of the lowest tops. DFT tried 4 of the lowest paths, and a lower one may exist. Moves between sites and conformers are taken to be faster than the step. One calculator jumped between all these structures, which is the likely cause of any warning on its trajectory's energy.", "known_errors": ["Against 15 barriers of small molecules on Ru, Rh, Ir and NiAl, derived from measurements (three are those of functionals that match molecular beams, one of them RPBE), the mean absolute error was 0.41 eV (46% of the mean size) in rev-vdW-DF2, 0.50 (55%) in r²SCAN+rVV10, 0.35 (39%) in optB88-vdW and 0.16 (18%) in RPBE. On average rev-vdW-DF2 put the 7 from the gas 0.56 eV (77%) too low, the 5 splittings on the surface 0.29 eV (31%) too low and the 3 recombinations 0.28 eV (22%) too high. In rev-vdW-DF2, 29 differences between them of over 0.2 eV (0.87 on average) were 58% off, and 86% had the right sign. So rev-vdW-DF2 missed our pass mark (0.2 eV and 25%, with differences under 50% off and 85% right in sign). RPBE met it. Trends between faces are barely tested. No measured case had a halogen, a precursor or a large ligand, or was on Mo or a silicide.", "A random 162 steps were searched again on PET-MAD alone, about three times as hard and from another seed. In rev-vdW-DF2 its top was over 0.1 eV lower (about 14% of a typical barrier) in 24, and that much higher in 11. Only 10 of the lower ones were converged saddles that lead to the products, and those were at most 0.5 eV lower.", "As a test of the program alone, VASP made r²SCAN+rVV10 single points on the same structures for 1099 steps of smaller fragments without spin. Its barriers differed from our DFT code's by a mean 0.004 eV (0.6% of their mean size), and by at most 0.03."], "outcome": "On the lowest proposed path DFT found no saddle, and its start relaxed straight to the products. The top is no stationary point: DFT relaxed it with its reacting coordinates held where PET-MAD's path was highest, and with springs on any other bond within the adsorbate that was about to part.", "top_above_the_reactants_eV": {"rev-vdW-DF2": 0.04, "r²SCAN+rVV10": 0.06, "optB88-vdW": 0.1, "RPBE": 0.24, "range": "0.20 eV, 182% of their mean size (0.06 eV without RPBE)"}, "top_above_the_free_molecule_eV": {"rev-vdW-DF2": -2.7, "r²SCAN+rVV10": -2.55, "optB88-vdW": -2.78, "RPBE": -1.1, "range": "1.68 eV, 74% of their mean size (0.23 eV without RPBE)", "signs": "agree"}, "reaction_energy_eV": {"rev-vdW-DF2": -0.8, "r²SCAN+rVV10": -0.91, "optB88-vdW": -0.75, "RPBE": -0.81, "range": "0.16 eV, 20% of their mean size (0.16 eV without RPBE)", "signs": "agree"}, "rates": {"about": "By transition-state theory, at kT/h over the highest in free energy of the top and the two sides, with no tunnelling, diffusion or count of equivalent paths. Where two fragments meet, a constant is per site, and is to be multiplied by both coverages. The adsorbate's atoms vibrate harmonically on a rigid slab, with imaginary modes and those under 50 cm⁻¹ raised to that, which understates the entropy of what is loosely bound.", "°C": [200, 300, 400], "forward": {"rev-vdW-DF2_zero_point_change_to_the_top_eV": 0.0, "rev-vdW-DF2_prefactor_over_the_top_at_300_°C_per_s": "1.2e+12", "log10_rate_constant_per_s": {"rev-vdW-DF2": [11.7, 11.7, 11.8], "r²SCAN+rVV10": [11.4, 11.5, 11.6], "optB88-vdW": [11.0, 11.2, 11.3], "RPBE": [9.6, 10.0, 10.3], "range": [2.1, 1.7, 1.5], "range_without_RPBE": [0.7, 0.5, 0.5]}}, "backward": {"rev-vdW-DF2_zero_point_change_to_the_top_eV": -0.01, "rev-vdW-DF2_prefactor_over_the_top_at_300_°C_per_s": "3.0e+12", "log10_rate_constant_per_s": {"rev-vdW-DF2": [3.6, 5.2, 6.3], "r²SCAN+rVV10": [2.2, 4.0, 5.3], "optB88-vdW": [3.5, 5.1, 6.2], "RPBE": [1.4, 3.3, 4.7], "range": [2.2, 1.9, 1.6], "range_without_RPBE": [1.4, 1.2, 1.0]}}, "from_the_gas": {"about": "Of an ideal gas that is trapped at every collision, and then either leaves or takes this step, on 15 sites a nm².", "collisions_per_site_and_s_at_10_Pa": [3900.0, 3500.0, 3300.0], "log10_chance_per_collision": {"rev-vdW-DF2": [0.0, 0.0, 0.0], "r²SCAN+rVV10": [0.0, 0.0, 0.0], "optB88-vdW": [0.0, 0.0, 0.0], "RPBE": [0.0, 0.0, 0.0], "range": [0.0, 0.0, 0.0], "range_without_RPBE": [0.0, 0.0, 0.0]}}}, "in_rev-vdW-DF2": {"apart": {"SiFI3*": "Si to 1 Si; I to 1 Hf (×3)", "SiFI2*": "Si to 1 Hf; I to 1 Hf (×2)", "I*": "I to 1 Hf"}, "along_the_path": {"top": {"eV_against_the_top_on_the_structures_mesh": 0.0, "parting_Si2–I4_Å": 3.01, "bonded": "Si to 1 Si; I to 1 Hf (×2); I to 2 Hf"}, "after": {"eV_against_the_top_on_the_structures_mesh": -0.23, "parting_Si2–I4_Å": 4.08, "bonded": "Si to 1 Si; I to 1 Hf (×2); I to 2 Hf"}}, "at_the_top": {"bonds_to_the_slab_Å": {"Si2–Si(s)": [2.49], "I3–Hf(s)": [2.85], "I4–Hf(s)": [2.95, 3.35], "I5–Hf(s)": [2.83]}, "own_bonds_Å": {"F1–Si2": 1.64, "Si2–I3": 2.87, "Si2–I4": 3.01, "Si2–I5": 3.01}, "bader_charge_e": -1.09, "bader_charges_e": {"F1": -0.87, "Si2": 1.12, "I3": -0.44, "I4": -0.44, "I5": -0.46}, "work_function_eV": {"clean": 4.4, "with_it": 4.96}, "d_band_centre_of_the_bonded_atoms_when_clean_eV": 1.39, "largest_move_of_a_slab_atom_Å": 0.17, "wavenumbers_cm-1": "21 27 35 46 56 68 73 96 100 113 121 142 201 247 753", "structure_Å": "F1 0.00 0.00 3.20; Si2 0.21 -1.44 2.45; I3 3.08 -1.23 2.55; I4 0.55 -4.39 1.98; I5 -2.74 -2.04 2.52; Si(s) 0.08 -1.04 0.00; Hf(s) 2.88 -1.00 -0.29; Hf(s) 0.70 -3.57 -0.85; Hf(s) 0.07 -6.75 -0.35; Hf(s) -2.38 -2.14 -0.29"}}, "notes": ["SiFI3* is taken as it lands from the gas, with no full bond from its Si to the slab. A form with one may be much lower, and may be the one in which it lands on another face.", "Another path has a saddle in rev-vdW-DF2, at +0.62 eV from this top."], "doubts": ["Some of these results are doubtful; see the notes after them."], "notes_on_the_results": {"doubts": ["On PET-MAD the molecule broke as it landed in 100 of 112 tries, so it probably also has a faster way to split than this one."]}, "run_times": ["a search for a fragment's poses with the learned potential PET-MAD (53 atoms): 478 s on 16 vCPUs (AMD EPYC).", "a search for a step's saddles with the learned potential PET-MAD (53 atoms): 430 s on 16 vCPUs (AMD EPYC).", "rev-vdW-DF2 search for a saddle and its ends in our DFT code, with the learned potential PET-MAD choosing the steps, 2 runs (53 atoms): 366 to 1,353 s each on 16 vCPUs (AMD EPYC, Intel Xeon).", "rev-vdW-DF2 relaxation of a slab in our DFT code (48 atoms): 69 s on 16 vCPUs (Intel Xeon).", "rev-vdW-DF2 single point on a slab in our DFT code, with a search for lower electronic states, 3 runs (48 to 53 atoms): 25 to 248 s each on 16 vCPUs (AMD EPYC, Intel Xeon).", "r²SCAN+rVV10 single point on a slab in our DFT code, with a search for lower electronic states, 2 runs (48 to 53 atoms): 90 to 227 s each on 16 vCPUs (AMD EPYC, Intel Xeon).", "optB88-vdW single point on a slab in our DFT code, with a search for lower electronic states, 2 runs (48 to 53 atoms): 32 to 50 s each on 16 vCPUs (AMD EPYC).", "RPBE single point on a slab in our DFT code, with a search for lower electronic states, 2 runs (48 to 53 atoms): 24 to 59 s each on 16 vCPUs (AMD EPYC, Intel Xeon).", "searches for saddles and their ends with a learned potential, and not DFT (53 atoms): 23 s on one shared H100.", "rev-vdW-DF2 force constants of an adsorbate by finite differences in our DFT code (53 atoms): 307 s on 16 vCPUs (Intel Xeon)."]}